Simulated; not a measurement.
{"material": "amorphous Sb₂Te₃", "nominal_atomic_percent": {"Sb": 40.0, "Te": 60.0}, "how_its_cells_were_made": "A learned potential (a NEP) cooled 6 melts of about 100 atoms (starting temperature 1200 K) at 2.1 to 6.3 K/ps, under 0.3 GPa, and another, PET-MAD, annealed them. VASP, in r²SCAN+rVV10 without spin, then relaxed each glass's atoms and volume at 0 K. The melts were cooled under a load, which was chosen to bring six trial glasses near their measured densities. So fast a quench leaves more disorder than a real glass has, and the composition may really crystallise or unmix.", "remarks": ["Some of these results are doubtful; see the notes after them."], "cell": "Number 2 of 5. One cell's values scatter about the glass's.", "atoms_in_the_cell": {"Sb": 40, "Te": 60}, "structure": {"method": "A learned potential's quench, last relaxed in r²SCAN+rVV10 by our DFT code.", "cubic_cell_side_angstrom": 15.288, "positions_angstrom": {"Sb": [[7.28, 15.13, 1.36], [11.11, 2.45, 7.5], [6.78, 0.73, 12.81], [3.94, 14.0, 5.46], [0.4, 10.35, 8.07], [5.64, 13.11, 9.21], [14.01, 7.09, 13.35], [8.53, 7.54, 0.11], [0.51, 2.77, 4.1], [12.39, 1.4, 11.41], [7.72, 12.52, 13.07], [10.53, 0.15, 4.26], [0.41, 6.54, 2.12], [9.38, 3.18, 3.63], [14.61, 3.05, 14.91], [10.93, 15.2, 13.49], [3.57, 12.42, 1.51], [4.72, 2.48, 4.71], [2.41, 5.95, 6.08], [7.09, 9.36, 8.02], [13.39, 11.31, 11.52], [3.91, 7.72, 14.15], [9.97, 6.51, 9.82], [13.57, 14.84, 8.45], [4.07, 9.58, 6.34], [8.16, 12.04, 3.99], [11.95, 11.78, 6.05], [0.83, 11.87, 10.61], [14.01, 14.86, 1.85], [14.02, 10.48, 1.83], [3.45, 2.56, 11.71], [11.7, 11.48, 0.17], [15.18, 6.94, 10.65], [1.63, 10.0, 4.62], [7.73, 9.75, 12.03], [5.62, 8.83, 2.73], [8.55, 6.09, 6.15], [3.53, 1.54, 8.4], [2.44, 0.05, 14.31], [6.45, 4.51, 13.56]], "Te": [[13.11, 4.97, 10.29], [5.44, 10.01, 10.35], [11.9, 1.13, 0.63], [5.35, 11.39, 4.1], [1.02, 1.3, 1.54], [8.58, 2.96, 6.35], [0.14, 9.47, 13.88], [2.91, 5.13, 10.56], [10.97, 9.39, 13.8], [6.0, 0.14, 7.51], [3.86, 14.6, 11.79], [2.24, 9.15, 12.12], [8.84, 6.3, 12.93], [2.0, 0.68, 6.2], [4.86, 12.39, 13.31], [5.94, 9.71, 14.5], [0.89, 5.46, 14.31], [5.09, 6.51, 11.88], [13.94, 4.41, 2.77], [12.79, 9.67, 4.31], [9.43, 8.96, 5.9], [10.4, 14.87, 7.0], [4.46, 15.21, 1.73], [12.42, 3.92, 12.82], [0.67, 14.57, 9.92], [13.29, 7.83, 1.28], [13.53, 8.9, 9.33], [0.18, 7.45, 5.0], [1.42, 12.77, 14.91], [10.02, 2.41, 10.1], [11.2, 5.87, 7.35], [9.64, 9.4, 9.42], [10.23, 5.34, 0.91], [7.49, 15.03, 4.17], [2.52, 8.07, 8.33], [2.93, 4.32, 3.42], [5.94, 6.17, 0.66], [9.01, 2.22, 13.72], [7.72, 12.13, 7.56], [0.02, 4.44, 6.9], [0.2, 1.24, 12.87], [8.07, 14.31, 10.9], [7.34, 6.1, 8.76], [8.75, 9.2, 3.22], [4.72, 3.84, 7.22], [13.35, 13.18, 13.82], [13.53, 0.71, 4.37], [2.68, 9.25, 2.09], [5.27, 7.17, 4.99], [8.0, 12.41, 1.19], [11.87, 13.16, 9.91], [10.62, 5.75, 3.62], [0.93, 3.06, 9.1], [11.3, 12.81, 3.5], [6.2, 2.79, 10.91], [1.78, 13.09, 3.62], [3.92, 3.09, 14.41], [6.68, 3.85, 3.12], [14.49, 12.88, 6.58], [3.21, 12.27, 7.59]]}}, "density": {"method": "The volume that VASP's r²SCAN+rVV10 gave after the learned potential's quench.", "known_error": "It was about 4% under the measured density in 32 chalcogenide glasses and films.", "g_per_cm3": 5.82}, "thermal_conductivity": {"method": "Calculated by the harmonic theory of Allen and Feldman, in r²SCAN+rVV10 without spin, by our plane-wave PAW DFT code. That relaxed the cell's atoms again at its volume, to 0.003 eV/Å, and found its force constants by perturbation theory, at 300 eV and Γ. They were interpolated to 4×4×4 wavevectors, with the long-ranged forces of the Born charges. A mode's diffusivity sums its couplings to the others by the heat flux, and we gave that sum's delta function a Gaussian's standard deviation of 0.26 meV, which is four spacings of the lower half of the modes. The modes have Bose–Einstein statistics, and the structure is frozen at every temperature. Anharmonicity, the long free paths of sound waves, any electrons' heat and a film's interfaces are left out.", "known_error": "It usually reads low, and it failed its check on changes. For about 35 chalcogenide glasses and films at room temperature, it gave a median of about 0.75 of the measured value, and 0.6 to 1.15 for eight in ten. Most bulk selenides read about 0.7, as did Ge₂Sb₂Te₅, the best-measured film, while one laboratory's films and two Te-rich glasses mostly read high. It followed the changes among bulk Ge–Ga–Se glasses, but among like tellurides it did worse than assuming none. Other temperatures are unchecked, and many such glasses soften or crystallise below 600 K.", "cautions": ["Some of these results are doubtful; see the notes after them."], "at_300_k_w_per_m_k": 0.159, "along_x_y_and_z_at_300_k_w_per_m_k": [0.139, 0.179, 0.159], "by_temperature_w_per_m_k": {"100 K": 0.148, "150 K": 0.155, "200 K": 0.157, "250 K": 0.159, "300 K": 0.159, "400 K": 0.16, "500 K": 0.16, "600 K": 0.16}, "notes_on_the_results": {"cautions": ["In this cell, some interpolated modes away from Γ are imaginary, and are left out."]}}, "dielectric_response": {"method": "Perturbation theory in r²SCAN+rVV10 by our DFT code, on one shifted k-point, with the ions' part from the harmonic modes at Γ. One soft mode can dominate that part in a cell.", "known_error": "These weren't checked against measurements, and defect levels in a quenched cell's gap can inflate them. In 99 chalcogenide cells the electronic constant was a median 6% above that of a method in VASP, and the static one 9%. In this cell, the program warned that the k-points may be too few for this response.", "electronic_dielectric_constant": 19.6, "static_dielectric_constant": 48.8, "mean_born_charges_e": {"Sb": 3.22, "Te": -2.14}}, "notes_on_the_results": {"remarks": ["5 of the 6 melts showed Bragg peaks at first, and ended amorphous only when cooled again, faster.", "1 of the 6 melts ended with crystallites or stacked layers, and is left out."]}, "run_times": ["r²SCAN+rVV10 relaxation, perturbation theory with a field and Allen–Feldman sums in our DFT code (100 atoms): 3,832 s on 16 vCPUs (AMD EPYC)."]}